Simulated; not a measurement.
{"formula": "LaPS", "space_group": "Pnma", "property": "point defect", "of": {"defect": "N on S's site", "site": ["S", "4c", 0.4876, 0.25, 0.6801]}, "method": {"name": "HSE06 supercell at one k-point, with the atoms held where r²SCAN left them after a search in PBEsol, and corrected for its size", "program": "VASP 6.6.1, with our DFT code for the band gap and the permittivities, and pydefect 0.10.1 for the correction", "known_error": "Only two deep acceptors' levels were checked, which were 0.06 and 0.13 eV deeper than measured."}, "notes": ["Charges from +1 to −1 were calculated, in a supercell of 96 atoms whose images lie 11.5 Å apart. There, at one mean-value k-point, away from Γ, VASP relaxed eleven defect structures with PBEsol, and then, with r²SCAN, the best at each charge that the defect held. A relaxation stops, often at its first step in the second functional, once it is predicted to gain under 4 meV more in the first or 8 meV in the second, and that gain is counted. One that runs out of steps may have up to 50 meV left. The size correction (after Kumagai and Oba) uses a static permittivity of 16.2 to 17.2 by axis. Of two sites it is on the one that is lowest at a charge of −1, by 0.14 eV in PBEsol. Its other charges were started only there, and on another site its levels may differ.", "Only the nearest neighbours are listed, so longer bonds may be left out."], "caution": "Some of these results are doubtful; see the notes after them.", "values": {"host_band_gap_eV": 0.74, "stable_charges": [0, -1], "transition_levels": [{"charges": "0/-1", "above_valence_band_eV": null, "below_conduction_band_eV": null}]}, "structure": {"cell": {"a": 5.737, "b": 5.636, "c": 17.342}, "sites": [["La", "4c", 0.0163, 0.25, 0.1374], ["La", "4c", 0.483, 0.25, 0.8504], ["P", "8d", 0.1879, 0.0497, 0.503], ["S", "4c", 0.0144, 0.25, 0.311], ["S", "4c", 0.4876, 0.25, 0.6801]], "relaxed_in": "r²SCAN", "starting_structure": "a calculated one from the Materials Project"}, "ground_state": {"method": "r²SCAN", "program": "our DFT code", "energy_above_hull_meV_per_atom": 0, "magnetic_order": "none"}, "notes_on_the_results": {"notes": ["VASP then ran HSE06 on two of the defect's structures and on the perfect cell, with the atoms held. Those are the states that were stable in r²SCAN or might become so, and the hybrid hasn't tested any other charge. The valence-band top is the perfect cell's highest level, moved by r²SCAN's step from its k-point to the true top, and the gap of 0.7 eV is HSE06's by our DFT code.", "A carrier is widely spread in the hybrid. In so small a cell its exchange with itself and the size correction then make its level too deep, so that isn't settled. In our tests such acceptors came out 0.15 to 0.35 eV deeper than measured.", "As the Fermi level rises through the gap, the defect's charge goes from 0 to −1. (0/−1) isn't settled, and came out 0.30 eV above the valence-band top and 0.43 eV below the conduction-band bottom. No positive state was found to be stable in the gap.", "Counting from the valence-band top, the study from r²SCAN's energies, in the same gap, has (0/−1) not settled.", "At a charge of −1, it has 4 La at 2.41 to 2.74 Å, where S had 5 La at 2.89 to 2.95 Å (of which 1 La is now 3.15 Å away). At a charge of 0, with one unpaired electron and 42% of the atoms' spin on three P, it has 4 La at 2.33 to 2.79 Å, where S had 5 La at 2.89 to 2.95 Å (of which 1 La is now 3.17 Å away).", "At a charge of 0 a carrier has a wide orbital, which in so small a cell gains up to 0.06 eV too much by exchange with itself, so it may be bound that much less. At a charge of 0 the structure wasn't relaxed in the hybrid, and may spread the hole too far in so polar a crystal, so its level may be deeper.", "Much of the conduction-band bottom lies on La, whose 4f levels r²SCAN misplaces, so the defect's levels are less sure than usual.", "The remaining notes are on the crystal's structure and ground state.", "Learned potentials relaxed some other structures of this formula and put them higher, and DFT didn't calculate them, so one may still be lower.", "In r²SCAN, a gap as narrow as this crystal's is often half the real one, or less."]}, "run_times": {"this_property": ["Our DFT code, r²SCAN single point (24 atoms, 18 k-points): 19 s on 4 vCPUs (AMD EPYC).", "Our DFT code, HSE06 single point with band energies (24 atoms, 18 k-points, bands at 5 k-points): 3.4 min on 32 vCPUs (AMD EPYC).", "Our DFT code, r²SCAN single point with band energies (24 atoms, 36 k-points, bands at 4 k-points): 34 s on 4 vCPUs (AMD EPYC).", "Our DFT code, r²SCAN DFPT Γ-point phonons, permittivity and Born charges with their ground state (24 atoms, 50 k-points, further k-points of its own for the field's response): 3.5 min on 16 vCPUs (AMD EPYC).", "pydefect, finite-size charge corrections, 32 runs: 2 to 5 s each on 4 vCPUs, summing to 91 s.", "Its runs, timed or not, include those on the perfect crystal, and the semilocal search for the defect's structures."]}}